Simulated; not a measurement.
{"formula": "HfZrO4", "space_group": "I4_1md", "property": "electronic permittivity and Born charges", "method": {"name": "HSE06 perturbation theory, with the ions held, on the structure from r²SCAN", "program": "dft", "known_error": "In our tests of HSE06 on 19 crystals without moments, the electronic permittivity was typically 2% from the measured one, and at worst 35% too low."}, "notes": ["The indices and the reflectance, at normal incidence, hold well below the gap and above the vibrations, and the polarisability is by Clausius and Mossotti's relation. A single permittivity is a mean over directions, and the single index and the reflectance follow from the mean electronic permittivity. The principal indices are listed lowest first, and the birefringence is their spread.", "Tensors have x along a and y in the plane of a and b, and a Born tensor is that of the atom at its site's listed position, with a row for each direction of the field. An element's sites are numbered in the structure's order.", "The structure's stability wasn't tested in HSE06.", "The values leave out spin–orbit coupling.", "The remaining notes are on the crystal's structure and ground state.", "The gap in r²SCAN is typically 20 to 30% too narrow, by our tests."], "structure": {"cell": {"a": 7.178, "c": 10.43}, "sites": [["Hf", "8b", 0, 0.2502, 0], ["Zr", "8b", 0, 0.2498, 0.499], ["O", "4a", 0, 0, 0.0969], ["O", "4a", 0, 0, 0.3484], ["O", "4a", 0, 0, 0.5986], ["O", "4a", 0, 0, 0.8471], ["O", "16c", 0.2482, 0.2511, 0.1512]], "relaxed_in": "r²SCAN", "starting_structure": "a calculated one from the Materials Project"}, "values": {"electronic_permittivity": 4.52, "refractive_index": 2.13, "principal_refractive_indices": [2.059, 2.159, 2.159], "birefringence": 0.099, "reflectance_below_the_gap": 0.13, "electronic_polarisability_Å3_per_formula_unit": 8.66, "electronic_permittivity_tensor": [[4.66, 0, 0], [0, 4.66, 0], [0, 0, 4.24]], "born_charges_e": [{"site": "Hf", "mean": 5.25, "tensor": [[5.51, 0, 0], [0, 5.43, -0.03], [0, -0.03, 4.81]]}, {"site": "Zr", "mean": 5.34, "tensor": [[5.54, 0, 0], [0, 5.62, 0.03], [0, 0.03, 4.86]]}, {"site": "O1", "mean": -2.6, "tensor": [[-2.07, 0, 0], [0, -3.36, 0], [0, 0, -2.37]]}, {"site": "O2", "mean": -2.67, "tensor": [[-3.5, 0, 0], [0, -2.07, 0], [0, 0, -2.44]]}, {"site": "O3", "mean": -2.69, "tensor": [[-2.04, 0, 0], [0, -3.58, 0], [0, 0, -2.46]]}, {"site": "O4", "mean": -2.63, "tensor": [[-3.44, 0, 0], [0, -2.04, 0], [0, 0, -2.39]]}, {"site": "O5", "mean": -2.65, "tensor": [[-2.05, 0, 0.01], [0, -3.47, 0.04], [0.01, 0.05, -2.42]]}]}, "ground_state": {"method": "r²SCAN", "program": "dft", "energy_above_hull_meV_per_atom": 37, "magnetic_order": "none"}, "notes_on_the_results": {"notes": ["The remaining notes are on the crystal's structure and ground state.", "The crystal's relaxation began in space group Cm with 24 atoms in the primitive cell, and ended within 0.03 Å of the higher symmetry of space group I4_1md."]}, "run_times": {"this_property": ["HSE06 single point (24 atoms, 2×2×2 k-mesh): 20 s on 16 vCPUs (AMD EPYC).", "HSE06 DFPT permittivity and Born charges with their ground state (24 atoms, 2×2×2 k-mesh): 4.7 min on 16 vCPUs (AMD EPYC).", "Together these used 81 vCPU-minutes."]}}